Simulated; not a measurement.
{"formula": "ZnInGaO4", "space_group": "R3m", "property": "point defect", "of": {"defect": "As on Zn's site"}, "method": {"name": "r²SCAN supercell at one k-point, searched from several starting structures in PBEsol, relaxed in VASP, given its energies by single points in our DFT code, corrected for its size, and set against HSE06's band edges, with VASP's changes of energy in a larger supercell of 175 atoms", "program": "VASP 6.6.1 for the supercells' structures, with our DFT code for their energies, our DFT code for the band edges and the permittivity, and pydefect 0.10.1 for the correction", "known_error": "This sort of defect wasn't checked systematically, but donors' levels deeper than 0.1 eV were 0.4 eV from measured ones on average, and anion vacancies' 0.6 eV; formation energies were 0.5 eV off for Schottky and Frenkel pairs, nearly all in halides, and a like calculation of neutral oxygen vacancies was 0.8 eV off; those tests had no larger supercell. All those tests but the oxygen vacancies' had VASP's energies for the supercells, and not our DFT code's. The cells weren't relaxed again in our DFT code, which would usually change the energies only slightly."}, "notes": ["Charges from +3 to +1 were calculated, in a supercell of 63 atoms whose images lie 9.9 Å apart. There, at one mean-value k-point, away from Γ, VASP relaxed twelve defect structures with PBEsol, and then, with r²SCAN, the best at each charge that the defect held. A relaxation stops, often at its first step in the second functional, once it is predicted to gain under 4 meV more in the first or 8 meV in the second, and that gain is counted. One that runs out of steps may have up to 50 meV left. The size correction (after Kumagai and Oba) uses a static permittivity of 9.4 to 13.0 by axis.", "The remaining notes are on the crystal's structure and ground state.", "The gap of an oxide of Zn, Cd, In or tetravalent Sn in r²SCAN is often half the real one."], "caution": "Some of these results are doubtful; see the notes after them.", "structure": {"cell": {"a": 3.311, "c": 25.764}, "sites": [["Zn", "3a", 0, 0, 0], ["In", "3a", 0, 0, 0.2157], ["Ga", "3a", 0, 0, 0.4316], ["O", "3a", 0, 0, 0.0977], ["O", "3a", 0, 0, 0.3553], ["O", "3a", 0, 0, 0.5074], ["O", "3a", 0, 0, 0.9235]], "relaxed_in": "r²SCAN", "starting_structure": "a calculated one from the Materials Project"}, "values": {"host_band_gap_eV": 3.01, "stable_charges": null, "transition_levels": [{"charges": "+3/+2", "above_valence_band_eV": null, "below_conduction_band_eV": null}], "formation_energy_with_fermi_level_at_valence_band_top_eV": {"+3": -5.89, "+2": null}, "formation_energy_with_fermi_level_in_mid_gap_eV": -1.38, "growth_for_these_energies": {"favours_the_defect": "most", "chemical_potentials_from_elements_at_0_K_eV": {"As": 0.0, "Zn": -0.99}, "in_equilibrium_with": ["the phases into which the crystal would decompose, in its place", "elemental As", "solid ZnO from the Materials Project", "solid Zn₃As₂O₆ from the Materials Project"]}}, "ground_state": {"method": "r²SCAN", "program": "our DFT code", "energy_above_hull_meV_per_atom": 22, "magnetic_order": "none"}, "notes_on_the_results": {"notes": ["Aligned by the mean electrostatic potential, HSE06's valence-band top lies 0.96 eV below r²SCAN's, and its conduction-band bottom 0.29 eV above r²SCAN's, whose gap is 1.76 eV with the supercell's settings. Unless it is said below, a deep level stays put while those edges move, so its depth changes by that edge's shift.", "The formation energies and levels are from single points in our DFT code with r²SCAN, at the same k-point, on the structures that VASP relaxed: the perfect cell's and the defect's at charges of +3, +2 and +1. The elements' energies are our DFT code's too, as the chemical potentials are. The structures, the spins, the orbitals that decide which states count, the trapped electron's binding, the band masses and the changes in the larger supercell are VASP's. So are r²SCAN's own gap and band edges above.", "With r²SCAN, VASP also relaxed the states that are stable or nearly so in a larger supercell, of 175 atoms whose images lie 12.8 Å apart, and corrected them likewise. That changed their energies by −0.22 eV at +3 and +0.08 eV at +1. The results include those changes, while the structures and any other state's energy are the first cell's. Counting from the valence-band top, the first cell alone gave (+3/+1) unsettled at 2.35 eV; (+1/0) shallow, about 0.029 eV from the conduction-band bottom by a hydrogen-like model. Not all of that is settled. A still larger cell might move the formation energy by up to as much again, either way.", "The level (+3/+2) isn't settled: at a charge of +2, the search for a trapped electron found only one that has at most a quarter of its orbital on any one atom, and whose depth this method can't give. Such a carrier can still be a small polaron that one atom shares with its neighbours. By r²SCAN or r²SCAN+rVV10, with the self-interaction taken out, most that we examined had over two thirds of their orbital on seven atoms. Whatever that state's energy, the charges +3 and +1 cross 2.49 eV above the valence-band top and 0.51 eV below the conduction-band bottom.", "At a charge of +3, it has 4 O at 1.72 to 1.75 Å, where Zn had 4 O at 1.99 Å. At a charge of +1, it has 3 O at 1.86 Å, where Zn had 4 O at 1.99 Å (of which 1 O is now 2.57 Å away).", "These energies put the crystal 22 meV per atom above its competing phases of other formulas, which is within the functional's error, so it is taken as level with them, which narrows the chemical potentials' range or fixes them.", "No run was made at a negative charge, since the search stops where PBEsol shows no level of the defect's own for more electrons, so such a state isn't ruled out.", "These further numbers aren't settled. A state at a charge of +2 isn't counted, since a carrier might trap itself more deeply. If it is counted, then by r²SCAN's own states, at +3, +2 and +1, (+3/+2) lies 0.25 eV inside the conduction band. A carrier in a wide orbital is counted from its band edge there, and moves with it from r²SCAN to HSE06. The energy of an electron in a wide orbital depends on the cell. At its one k-point, the perfect crystal's lowest empty level lies 0.97 eV above the conduction-band bottom. At a charge of +2 the search for a trapped electron found one that is bound by 0.71 eV, but only 23% of it lies on its leading atom. The distortion that traps the electron costs 1.52 eV, so that its light would peak at 0.77 eV.", "Whether a charge more negative than +2 is stable isn't known, since that turns on an energy that this method can't give.", "These numbers aren't settled, and are only for information. The charges that came out stable are +3, +1 and 0. With the Fermi level at the valence-band top, the formation energy came out at −3.13 eV or less at a charge of +2, −0.90 eV at +1 and 2.08 eV at 0. A bound isn't a run's energy, but that of the next charge with a weakly bound carrier added. Counted from the valence-band top, the runs put the level (+3/+1) at 2.49 eV and the level (+1/0) at 2.98 eV.", "O₂ is taken as no richer than at 1000 K and 1 bar, and all else is at 0 K. With the Fermi level less than 1.96 eV above the valence-band top its energy is below zero, so it would form until it had pushed the Fermi level back.", "The size correction reaches 2.1 eV in the first supercell, so the energy at a charge of +3 is less sure. Only the nearest neighbours are listed, so longer bonds may be left out. HSE06 often makes so wide a gap too narrow, by a few tenths of an eV or, in the widest, by over 2 eV, so levels may lie further from one edge or both than is given, and one just inside the true gap may be missed. The edges' error also passes into the formation energies of charged states, and of those with a shallow or localised carrier.", "No functional gave this defect settled charges or levels, so there are none to compare. The defect wasn't calculated in DD-RSH-CAM."]}, "run_times": {"this_property": ["Our DFT code, r²SCAN single point, 5 runs: from 4 s (7 atoms, 121 k-points) to 64 s (63 atoms, 1 k-point, spin-polarised, charged cell) on 4 vCPUs, summing to 2.8 min.", "Our DFT code, HSE06 single point with band energies (7 atoms, 121 k-points, bands at 3 k-points): 31 s on 16 vCPUs (AMD EPYC).", "Our DFT code, r²SCAN single point with band energies (7 atoms, 432 k-points, bands at 4 k-points): 5 s on 4 vCPUs (AMD EPYC).", "Our DFT code, r²SCAN DFPT Γ-point phonons, permittivity and Born charges with their ground state (7 atoms, 256 k-points, further k-points of its own for the field's response): 15 s on 16 vCPUs (AMD EPYC).", "pydefect, finite-size charge corrections, 20 runs: 2 to 4 s each on 4 vCPUs (AMD EPYC), summing to 54 s.", "Its runs, timed or not, include those on the perfect crystal, and any on an element, but not those behind its hull of competing phases."]}}